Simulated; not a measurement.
{"formula": "CrCoB", "space_group": "Pnma", "property": "Bader charges", "method": {"name": "r²SCAN, with Bader's analysis of the density", "program": "our DFT code", "known_error": "In our tests on over 100 crystals, our DFT code's and VASP's mean charges of an element differed by 0.01 e in the median, and by about 0.3 e at most, in perchlorates, where our DFT code's match a calculation with all the electrons."}, "notes": ["A Bader charge is not an oxidation state: in a salt it's usually smaller, and in an alloy it also counts how the atoms share the space.", "Our own script averages the atoms' charges, and gives any maximum of the density on a bond between two like atoms of a non-metal or metalloid to those atoms.", "Electrons between the atoms, as in an electride, count as an atom's unless the density has a maximum there.", "The remaining notes are on the crystal's structure and ground state.", "r²SCAN puts the magnetic metals Cr, Fe and Co too low in energy beside many of their compounds, so one that has been made can seem unstable, most of all where that element is among its competing phases.", "r²SCAN can give a metal moments that are too large, or that the real one lacks, and can choose the wrong order."], "caution": "The crystal's structure or ground state is in some doubt; see the notes after the results.", "values": {"mean_charges_e": {"Cr": 0.98, "Co": -0.26, "B": -0.72}, "mean_basin_volumes_Å3": {"Cr": 9.0, "Co": 10.1, "B": 8.5}}, "structure": {"cell": {"a": 5.461, "b": 3.202, "c": 6.321}, "sites": [["Cr", "4c", 0.024, 0.25, 0.174], ["Co", "4c", 0.1522, 0.25, 0.5558], ["B", "4c", 0.2761, 0.25, 0.8729]], "relaxed_in": "r²SCAN", "starting_structure": "a calculated one from the Open Quantum Materials Database"}, "ground_state": {"method": "r²SCAN", "program": "our DFT code", "energy_above_hull_meV_per_atom": 60, "magnetic_order": "antiferromagnetic"}, "notes_on_the_results": {"notes": ["The remaining notes are on the crystal's structure and ground state.", "Learned potentials relaxed some other structures of this formula and put them higher, and DFT didn't calculate them, so one may still be lower.", "In its magnetic order, a distortion strains the crystal by up to 0.5%, which is averaged out in the structure that is given."]}, "run_times": {"this_property": ["Our DFT code, r²SCAN single point with Bader charges (24 atoms, 420 k-points, spin-polarised): 3.1 min on 16 vCPUs (AMD EPYC)."]}}